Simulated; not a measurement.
{"formula": "ZnScGaO4", "space_group": "Imma", "property": "effective masses", "method": {"name": "r²SCAN without spin–orbit coupling or phonons, as the bare bands' conductivity masses, averaged over each edge's carriers at 300 K", "program": "The DFT code and BoltzTraP2 26.3.1", "known_error": "In our tests against HSE06 with spin–orbit coupling, r²SCAN's mean masses were 8% off for the electrons of 12 semiconductors and 13% off for the holes of nine, which were mostly too light."}, "notes": ["A carrier's mass is the harmonic mean over directions.", "The distance to the next band is the least at one k-point, among the states within 0.1 eV of the edge.", "Coordinates of k are in the reciprocal axes of the conventional cell.", "The remaining notes are on the crystal's structure and ground state.", "The gap in r²SCAN is typically 20 to 30% too narrow, by our tests."], "structure": {"cell": {"a": 5.967, "b": 6.118, "c": 8.51}, "sites": [["Zn", "4e", 0, 0.25, 0.6225], ["Sc", "4a", 0, 0, 0], ["Ga", "4c", 0.25, 0.25, 0.25], ["O", "8h", 0, 0.0276, 0.2472], ["O", "8i", 0.2352, 0.25, 0.0148]], "relaxed_in": "r²SCAN", "starting_structure": "a calculated one from the Alexandria database"}, "values": {"electron_mass_mₑ": 0.32, "electron_masses_by_direction_mₑ": {"along b": 0.3, "along c": 0.33, "along a": 0.34}, "electron_density_of_states_mass_mₑ": 0.31, "effective_density_of_conduction_states_at_300_K_per_cm3": 4.4e+18, "conduction_bottom_at": "Γ", "distance_to_the_next_conduction_band_eV": 1.52, "hole_mass_mₑ": 2.0, "hole_masses_by_direction_mₑ": {"along a": 1.2, "along c": 2.6, "along b": 3.9}, "hole_density_of_states_mass_mₑ": 3.9, "effective_density_of_valence_states_at_300_K_per_cm3": 2e+20, "valence_top_at": "near k = (0, 0.3, 0)", "distance_to_the_next_valence_band_eV": 0.0}, "ground_state": {"method": "r²SCAN", "program": "dft", "energy_above_hull_meV_per_atom": 54, "magnetic_order": "none"}, "run_times": {"this_property": ["r²SCAN single point with band energies, 3 runs (14 atoms, 4×4×4 k-mesh): from 7 s (bands at 1 k-point) to 12 s (bands at 59 k-points) on 4 vCPUs (AMD EPYC), summing to 30 s.", "r²SCAN single point with band energies, 4 runs (14 atoms, 4×4×4 k-mesh): from 7 s (bands at 265 k-points) to 13 s (bands at 297 k-points) on 16 vCPUs (AMD EPYC), summing to 37 s.", "BoltzTraP2, band interpolation and Boltzmann transport (14 atoms, 8 bands, 649 irreducible k-points): 28 s on 4 vCPUs (AMD EPYC).", "Together these used 14 vCPU-minutes."]}}